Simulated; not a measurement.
{"formula": "IrAs2", "space_group": "P2_1/c", "property": "relaxed structure and ground state", "method": {"name": "rev-vdW-DF2", "program": "VASP 6.6.1", "in_general": "The crystal is relaxed with density functional theory in VASP, a plane-wave PAW code, using rev-vdW-DF2, a nonlocal van der Waals functional, with spin. DFT starts from a learned potential's guess (PET-MAD or PET-OMat) where that lies near the starting structure, and from the starting structure too where the guess goes far. A few collinear magnetic orders are tried wherever a moment survives, and the relaxation keeps the starting symmetry unless such an order lowers it. All this is at 0 K, for perfectly ordered crystals, without zero-point energy, spin–orbit coupling or a Hubbard U. VASP gives the energies, forces and stresses, and our own optimiser moves the atoms and the cell, with the stress corrected for the finite cutoff."}, "structure": {"cell": {"a": 6.112, "b": 6.123, "c": 6.218, "beta": 113.1}, "sites": [["Ir", "4e", 0.2275, 0.0002, 0.2079], ["As", "4e", 0.1617, 0.1294, 0.8154], ["As", "4e", 0.3458, 0.6271, 0.1253]], "relaxed_in": "rev-vdW-DF2", "starting_structure": "a measured one from the Crystallography Open Database", "before_relaxation": {"space_group": "P2_1/c", "cell": {"a": 6.055, "b": 6.072, "c": 6.159, "beta": 113.2}, "sites": [["Ir", "4e", 0.218, 0, 0.207], ["As", "4e", 0.162, 0.134, 0.818], ["As", "4e", 0.349, 0.625, 0.13]]}}, "values": {"volume_Å3_per_atom": 17.84, "density_g_per_cm3": 10.61, "formation_energy_eV_per_atom": -0.449, "band_gap_eV": 0.81, "least_direct_gap_eV": 0.9, "magnetic_order": "none"}, "measured": ["Measured at an unlisted temperature: a = 6.055 Å, b = 6.072 Å, c = 6.159 Å and β = 113.20° (Acta Chemica Scandinavica, 1971; COD 9009907). The relaxed volume is 2.8% larger. In the measured cell, the relaxed fractional coordinates put every atom within 0.06 Å of its measured place."], "notes_on_the_results": {"notes": ["Relaxed IrAs₂: space group P2_1/c, 12 atoms in the primitive cell, 17.84 Å³ per atom, 10.61 g/cm³", "Neighbours: Ir has 6 As at 2.44 to 2.53 Å and 1 Ir at 2.96 Å [IrAs₆ octahedron, angles 81 to 106°]. As1 has 3 Ir (2 at 2.44 and 1 at 2.46 Å) and 1 As at 2.49 Å. As2 has 1 As at 2.49 Å and 3 Ir (1 at 2.51, 1 at 2.52 and 1 at 2.53 Å).", "Formation energy: −0.449 eV per atom, from fcc Ir (space group Fm-3m) and grey As (space group R-3m).", "Magnetism: no moments survive from a start with parallel spins.", "Band gap (rev-vdW-DF2): 0.81 eV, indirect, from the zone-boundary point k = (0.5, 0, 0) to Γ. The least direct gap is 0.90 eV, at a point near k = (0.42, 0.48, −0.55). Here k is in the reciprocal axes of the conventional cell."]}, "run_times": {"this_calculation": ["VASP, rev-vdW-DF2 single point, 3 runs (12 atoms): from 69 s (3×3×3 k-mesh, spin-polarised, light settings) to 2.4 min (128 k-points) on 16 vCPUs, summing to 5.6 min.", "The learned potential PET-OMat, finite-difference Hessian to precondition DFT's relaxation (12 atoms): 12 s on 4 vCPUs (AMD EPYC).", "VASP, rev-vdW-DF2 relaxation (12 atoms, 48 k-points, 3 steps): 4.2 min on 16 vCPUs (AMD EPYC).", "VASP, rev-vdW-DF2 single point with band energies (12 atoms, 96 k-points, bands at 333 k-points): 8.2 min on 16 vCPUs (Intel Xeon).", "Together these used 4.8 vCPU-hours."]}}